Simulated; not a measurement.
{"formula": "CaNi6Si4", "space_group": "P-6m2", "property": "Bader charges", "method": {"name": "r²SCAN, with Bader's analysis of the density", "program": "our DFT code", "known_error": "In our tests on over 100 crystals, our DFT code's and VASP's mean charges of an element differed by 0.01 e in the median, and by about 0.3 e at most, in perchlorates, where our DFT code's match a calculation with all the electrons."}, "notes": ["Sites are numbered by element in the order of the structure's list, and are given only where an element's atoms differ by 0.05 e or more.", "A Bader charge is not an oxidation state: in a salt it's usually smaller, and in an alloy it also counts how the atoms share the space.", "Our own script averages the atoms' charges, and gives any maximum of the density on a bond between two like atoms of a non-metal or metalloid to those atoms.", "Electrons between the atoms, as in an electride, count as an atom's unless the density has a maximum there."], "structure": {"cell": {"a": 6.578, "c": 3.66}, "sites": [["Ca", "1a", 0, 0, 0], ["Ni", "3j", 0.5349, 0.4651, 0], ["Ni", "3k", 0.2057, 0.7943, 0.5], ["Si", "1c", "1/3", "2/3", 0], ["Si", "3k", 0.8032, 0.1968, 0.5]], "relaxed_in": "r²SCAN", "starting_structure": "a calculated one from the Alexandria database"}, "values": {"mean_charges_e": {"Ca": 1.34, "Ni": -0.36, "Si": 0.2}, "charges_of_unlike_sites_e": {"Ni1": -0.32, "Ni2": -0.39, "Si1": 0.38, "Si2": 0.14}, "mean_basin_volumes_Å3": {"Ca": 11.7, "Ni": 12.4, "Si": 12.8}}, "ground_state": {"method": "r²SCAN", "program": "our DFT code", "energy_above_hull_meV_per_atom": 3, "magnetic_order": "none"}, "run_times": {"this_property": ["Our DFT code, r²SCAN single point with Bader charges (11 atoms, 896 k-points): 67 s on 4 vCPUs (AMD EPYC)."]}}